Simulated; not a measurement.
{"formula": "NaCaNpCl6", "space_group": "P-31c", "property": "relaxed structure and formation energy", "method": {"name": "r²SCAN+U (U = 1 eV on Np)", "program": "dft", "known_error": "On 18 oxides and halides of Np and Pu in our tests, each left out of the fit of its elements' energies, it missed measured formation enthalpies by 0.04 eV per atom on average, but, partly against estimated enthalpies, it put some halides 0.05 to 0.27 too low."}, "notes": ["A learned potential took the relaxation's first steps, and DFT finished it. No distortion of lower symmetry was looked for, except any that an order of spins or orbitals brings, so the crystal may be unstable against one.", "The values with spin–orbit coupling rest on a further run, with no atom moved and the spins started along c. All the others leave it out.", "The hull is built from a list of measured and predicted phases of these elements, in the same method. Most of those were relaxed by a learned potential and then loosely by DFT, which in a few left the potential's cell as it was.", "The energies of the metals with a U, and of O₂, F₂ and Cl₂, each have a shift that is fitted to measured formation enthalpies.", "In our tests on halides, partly against estimated enthalpies, the method favoured trivalent Np too much, by up to 0.25 eV per atom, which bears on the energy above the hull.", "The formation energy is relative to bcc Na, fcc Ca, Np's fitted energy and Cl₂'s fitted energy.", "Our list of phases has no other structure of this formula, so none was compared.", "The moments on neptunium are the spins alone, without the orbital moment, which opposes the spin and is usually as large or larger. The real moments on neptunium, and their order, may be quite different, or they may vanish.", "Neptunium has no stable isotope, so this crystal is radioactive.", "The formation energy isn't corrected for spin–orbit coupling.", "In our tests on NpO₂ and PuO₂, the gap in r²SCAN+U was 0.9 to 1.4 eV too narrow (against the measured gaps in McCleskey et al., J. Appl. Phys. 113, 013515, 2013).", "With spin–orbit coupling a gap in r²SCAN+U is usually too narrow, so it needn't be nearer the real one than the gap without.", "r²SCAN+U can choose the wrong magnetic order, or give one to a crystal that really has none."], "caution": "Some of these results are doubtful; see the notes after them.", "structure": {"cell": {"a": 7.092, "c": 12.013}, "sites": [["Na", "2b", 0, 0, 0], ["Ca", "2c", "1/3", "2/3", 0.25], ["Np", "2d", "2/3", "1/3", 0.25], ["Cl", "12i", -0.0032, 0.3422, 0.6282]], "relaxed_in": "r²SCAN+U (U = 1 eV on Np)", "before_relaxation": {"source": "a calculated one from the Alexandria database", "space_group": "P-31c", "cell": {"a": 7.095, "c": 12.399}, "sites": [["Na", "2b", 0, 0, 0], ["Ca", "2c", "1/3", "2/3", 0.25], ["Np", "2d", "2/3", "1/3", 0.25], ["Cl", "12i", 0.0013, 0.3487, 0.6301]]}}, "values": {"formation_energy_eV_per_atom": -2.417, "energy_above_hull_meV_per_atom": 48, "band_gap_eV": 2.91, "gap_is_direct": false, "least_direct_gap_eV": 2.93, "density_g_per_cm3": 3.25, "volume_Å3_per_atom": 29.07, "magnetic_order": "ferromagnetic", "kind_of_order_is_decided_in_this_method": false, "net_moment_μB_per_formula_unit": 4.0, "band_gap_with_spin_orbit_eV": 2.75, "dimensions_of_bonding": 3, "is_polar": false, "nearest_neighbours_Å": {"Ca–Cl": 2.74, "Np–Cl": 2.76, "Na–Cl": 2.88}, "neighbours": {"Na": "6 Cl at 2.88 Å [NaCl₆ octahedron, angles 86 to 94°]", "Ca": "6 Cl at 2.74 Å [CaCl₆ octahedron, angles 84 to 94°]", "Np": "6 Cl at 2.76 Å [NpCl₆ octahedron, angles 83 to 95°]", "Cl": "1 Ca at 2.74 Å, 1 Np at 2.76 Å and 1 Na at 2.88 Å"}, "lowest_mixture_of_other_formulas": [{"formula": "NpCl3", "space_group": "P6_3/m", "share_of_atoms": 0.444, "formation_energy_eV_per_atom": -2.461, "structure_is_from": "the Materials Project"}, {"formula": "CaCl2", "space_group": "Pbcn", "share_of_atoms": 0.333, "formation_energy_eV_per_atom": -2.724, "structure_is_from": "the Materials Project"}, {"formula": "NaCl", "space_group": "Fm-3m", "share_of_atoms": 0.222, "formation_energy_eV_per_atom": -2.086, "structure_is_from": "the Materials Project"}], "energy_above_that_mixture_meV_per_atom": 48}, "notes_on_the_results": {"notes": ["Through its 6 Cl, Na shares corners with 6 Ca and 6 Np. Through its 6 Cl, Ca shares edges with 3 Np, and corners with 6 Na. Through its 6 Cl, Np shares edges with 3 Ca, and corners with 6 Na.", "The magnetic order is undecided, since the lowest states are too close to rank with confidence. The spins lie 7.1 Å or more apart and hardly couple, so they would be paramagnetic at all but the lowest temperatures.", "Occupations of the f shells' natural orbitals, out of 1 for each spin, with U = 1 eV on Np: Np, majority 1.00 × 2, 0.99 × 2, 0.05, 0.02 × 2 and minority 0.04, 0.03 × 2, 0.01 × 3, 0.00. These 5f orbitals are found without spin–orbit coupling, which would mix them, so the real states are combinations of them.", "The electrons with a U may settle in several states, and this is the lowest that a search found in this cell.", "The band gap is indirect, from Γ to M. Both edges of the gap belong to the majority spin. The least direct gap within one spin lies at Γ."]}, "run_times": {"relaxation_and_ground_state": ["The learned potential PET-OMat, first guess at the structure, which DFT may not use (18 atoms): 9 s on 4 vCPUs (AMD EPYC).", "r²SCAN+U single point, 7 runs (18 atoms, spin-polarised): from 46 s (12 k-points, light settings) to 2.0 min (32 k-points) on 4 vCPUs (Intel Xeon), summing to 7.9 min.", "r²SCAN+U single point, 6 runs (spin-polarised): from 18 s (36 atoms, 9 k-points, light settings) to 71 s (36 atoms, 16 k-points, light settings) on 16 vCPUs (Intel Xeon), summing to 4.6 min.", "r²SCAN+U search for the lowest filling of the orbitals, 2 runs (18 atoms, 2×2×2 k-mesh, spin-polarised, light settings): 30 to 49 s each on 4 vCPUs (Intel Xeon).", "r²SCAN+U relaxation (18 atoms, 32 k-points, spin-polarised, 7 steps): 1.9 min on 16 vCPUs (Intel Xeon).", "r²SCAN+U single point with band energies, 3 runs (18 atoms, spin-polarised): from 42 s (18 k-points, bands at 16 k-points) to 52 s (75 k-points, bands at 15 k-points) on 16 vCPUs (Intel Xeon), summing to 2.3 min.", "r²SCAN+U+SOC single point with band energies, 2 runs (18 atoms, 18 k-points): 5.1 min (bands at 16 k-points) and 6.1 min (with a search for the band edges over many further k-points) on 16 vCPUs (Intel Xeon).", "Together these used 6.0 vCPU-hours."]}}